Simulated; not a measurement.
{"formula": "Na4Sr2SiP4", "space_group": "Cc", "property": "band gap", "method": {"name": "HSE06, without phonons or spin–orbit coupling, but for the values that name the coupling", "program": "dft", "known_error": "In our tests on 150 semiconductors to which it gave 1 to 4 eV, HSE06 missed the measured gap by 0.3 eV on average, and was up to about 1 eV too narrow in ionic ones."}, "structure": {"cell": {"a": 9.253, "b": 16.032, "c": 7.284, "beta": 90.68}, "sites": [["Na", "4a", 0, 0.0712, 0], ["Na", "4a", 0.0854, 0.4231, 0.5352], ["Na", "4a", 0.0846, 0.2359, 0.699], ["Na", "4a", 0.301, 0.3542, 0.0236], ["Sr", "4a", 0.0038, 0.2608, 0.1962], ["Sr", "4a", 0.2892, 0.0264, 0.6943], ["Si", "4a", 0.2989, 0.1673, 0.3104], ["P", "4a", 0.0884, 0.0985, 0.4012], ["P", "4a", 0.2912, 0.3018, 0.4074], ["P", "4a", 0.2936, 0.1629, 0.9937], ["P", "4a", 0.5001, 0.0969, 0.4147]], "relaxed_in": "r²SCAN", "starting_structure": "a calculated one from the Materials Project"}, "values": {"band_gap_eV": 1.64, "gap_type": "direct", "valence_top_at": "Γ", "conduction_bottom_at": "Γ", "least_direct_gap_eV": 1.64, "band_gap_with_spin_orbit_eV": 1.63}, "ground_state": {"method": "r²SCAN", "program": "dft", "energy_above_hull_meV_per_atom": 0, "band_gap_eV": 1.28, "magnetic_order": "none"}, "notes_on_the_results": {"notes": ["The gap with spin–orbit coupling is HSE06's, less the 0.01 eV that the coupling takes from the gap in r²SCAN on this structure."]}, "run_times": {"this_property": ["HSE06 single point with band energies (22 atoms, 36 k-points, bands at 5 k-points): 40 s on 32 vCPUs (AMD EPYC).", "r²SCAN+SOC single point with band energies (22 atoms, 24 k-points, with a search for the band edges over many further k-points): 4.6 min on 16 vCPUs (Intel Xeon).", "Together these used 95 vCPU-minutes.", "Of these, the runs added for a study of the band edges with spin–orbit coupling (methods run: r²SCAN+SOC) used 73 vCPU-minutes.", "A calculation may also rest on runs that weren't added for it."]}}